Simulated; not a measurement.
{"material": "amorphous Hf₂Ta₂O₉ on Si", "family": "amorphous insulators on silicon, germanium and other cubic channels", "design": {"channel": "Si", "host": "Ta", "guest": "Hf", "share": 0.5, "nitrogen": 0}, "what": "one cell of amorphous Hf₂Ta₂O₉", "formula": "Hf16Ta16O72", "method": "Quenched from the melt with the learned potential PET-MAD, which also gave the vibrations, and relaxed with its cell in r²SCAN (our DFT code). The gap with vibrations is from one snapshot, so its difference from the gap at rest is noisy. A gap is at Γ. It passes over one filled level for every 20 anions, and up to as many empty ones that are spread over fewer than ten atoms. The optical permittivity is from r²SCAN in VASP.", "check_against_measurements": {"summary": "This method failed its check, against internal photoemission from one group on 12 channels and photoemission from seven groups on silicon. Between channels, a change in the insulator's conduction edge over the channel's valence edge was 0.68 eV off (root mean square), where 0.5 was allowed and predicting no change gives 0.70. A change of insulator was 0.69 eV off for electrons, against 0.64, and 0.87 for holes, against 0.92. Without silica, both were about twice as far off as predicting no change. Against internal photoemission, the conduction edges of insulators other than silica lay 0.5 eV too low on silicon, on average, and 0.5 eV too high on germanium. Barriers for holes were 0.7 eV too high on average, and Al₂O₃'s and HfO₂'s on silicon 0.9 to 2.3 eV too high. Nine of the alloy channels weren't compared, SiGe among them. The channel's gap, which the barrier for electrons subtracts, is unchecked, as are the density, the permittivity and the bonds.", "properties": {}}, "caveats": ["By our own rule, a cell is partly crystallised if its cations' strongest Bragg peak is over half a perfect crystal's. Glassy ones have 0.15 to 0.4 of it, and some lie between.", "The hybrid's gaps of these glasses can miss those of real films by about 2 eV either way. Silica's is 9.9 eV against a measured 8.9 (Afanas'ev and Stesmans, 2000)."], "quench_ps": 13.8, "partly_crystallised": false, "density_g_cm3": 7.392, "optical_permittivity_zz": 3.771, "gap_ev": {"r2scan": 4.308, "hse06": 5.371, "dielectric_dependent_pbe0": 6.281, "dielectric_dependent_pbe0_with_vibrations": 5.846}, "cations": {"Hf": {"anions_around": 5.875, "median_bond_angstrom": 2.071}, "Ta": {"anions_around": 5.375, "median_bond_angstrom": 1.951}}, "largest_force_left_ev_angstrom": 0.033, "structure_from_learned_potential": {"lattice_angstrom": [[11.573, 0.0, 0.0], [0.0, 11.573, 0.0], [0.0, 0.0, 11.573]], "sites_fractional": [["Hf", 0.146, 0.5232, 0.5702], ["Hf", 0.0008, 0.3572, 0.0552], ["O", 0.9647, 0.9359, 0.553], ["O", 0.4038, 0.3851, 0.8337], ["O", 0.4425, 0.7705, 0.5056], ["O", 0.8005, 0.7109, 0.7226], ["O", 0.3478, 0.8399, 0.7584], ["Ta", 0.0726, 0.5523, 0.2506], ["O", 0.2218, 0.0839, 0.1718], ["O", 0.5899, 0.9269, 0.9712], ["Hf", 0.2948, 0.9197, 0.1675], ["O", 0.2244, 0.1411, 0.8418], ["O", 0.7285, 0.2887, 0.6646], ["Ta", 0.8775, 0.1292, 0.0248], ["Hf", 0.2645, 0.9853, 0.7348], ["Hf", 0.2822, 0.1969, 0.5292], ["O", 0.6664, 0.8378, 0.1516], ["O", 0.1994, 0.8666, 0.5731], ["O", 0.9311, 0.1305, 0.6987], ["O", 0.4644, 0.6949, 0.9436], ["O", 0.4737, 0.4092, 0.5643], ["Hf", 0.2939, 0.3893, 0.1121], ["Ta", 0.3372, 0.8892, 0.4935], ["O", 0.7798, 0.1579, 0.895], ["Ta", 0.5045, 0.3696, 0.3705], ["O", 0.8974, 0.5232, 0.7033], ["O", 0.4028, 0.3672, 0.236], ["Ta", 0.46, 0.8656, 0.8809], ["O", 0.7791, 0.0232, 0.0929], ["O", 0.0216, 0.0247, 0.2828], ["O", 0.9563, 0.2734, 0.4956], ["O", 0.9333, 0.4863, 0.931], ["O", 0.5696, 0.8067, 0.7721], ["O", 0.5812, 0.4063, 0.9936], ["Ta", 0.3228, 0.6786, 0.0472], ["O", 0.3385, 0.7452, 0.1892], ["Ta", 0.1108, 0.1568, 0.251], ["Ta", 0.8255, 0.5924, 0.8467], ["O", 0.0851, 0.6748, 0.6245], ["O", 0.1261, 0.8712, 0.1084], ["O", 0.1465, 0.3145, 0.181], ["O", 0.9985, 0.6834, 0.2126], ["Ta", 0.0383, 0.7969, 0.5231], ["Ta", 0.3557, 0.4191, 0.6736], ["O", 0.3633, 0.0286, 0.5754], ["O", 0.0865, 0.5316, 0.4094], ["O", 0.6044, 0.1773, 0.1189], ["Ta", 0.8124, 0.5984, 0.5786], ["O", 0.307, 0.9261, 0.345], ["O", 0.4496, 0.5612, 0.7232], ["O", 0.8115, 0.4666, 0.4866], ["O", 0.3061, 0.5641, 0.5588], ["O", 0.9968, 0.2357, 0.925], ["Hf", 0.5103, 0.5257, 0.8858], ["O", 0.9101, 0.8371, 0.0686], ["Hf", 0.9963, 0.1153, 0.5406], ["Ta", 0.3797, 0.208, 0.861], ["O", 0.7528, 0.687, 0.9674], ["O", 0.9797, 0.6966, 0.8746], ["O", 0.4366, 0.0005, 0.1458], ["Ta", 0.6573, 0.3256, 0.1062], ["O", 0.8445, 0.8804, 0.3229], ["O", 0.1168, 0.9337, 0.8159], ["Hf", 0.4858, 0.6047, 0.5443], ["O", 0.626, 0.3997, 0.2411], ["O", 0.7117, 0.8706, 0.5406], ["O", 0.2152, 0.553, 0.1699], ["O", 0.6802, 0.5255, 0.8307], ["O", 0.8179, 0.1057, 0.4706], ["Hf", 0.0494, 0.8389, 0.9524], ["Ta", 0.6856, 0.174, 0.768], ["Ta", 0.7514, 0.8413, 0.0142], ["O", 0.3586, 0.242, 0.6896], ["O", 0.3329, 0.8498, 0.9983], ["O", 0.3996, 0.2467, 0.4233], ["O", 0.224, 0.3577, 0.5685], ["O", 0.1479, 0.1015, 0.6395], ["O", 0.8996, 0.7048, 0.4938], ["O", 0.4062, 0.0312, 0.8436], ["O", 0.3483, 0.2573, 0.0089], ["O", 0.0899, 0.8043, 0.3737], ["O", 0.1444, 0.4341, 0.9872], ["Hf", 0.0942, 0.5536, 0.8749], ["Hf", 0.9915, 0.8581, 0.233], ["Hf", 0.6003, 0.0029, 0.1557], ["O", 0.1497, 0.1636, 0.4139], ["O", 0.4984, 0.5315, 0.3909], ["O", 0.9821, 0.0202, 0.9582], ["O", 0.6672, 0.0372, 0.6944], ["O", 0.816, 0.3036, 0.0636], ["O", 0.9744, 0.1923, 0.1475], ["O", 0.9617, 0.4535, 0.1938], ["Hf", 0.786, 0.2974, 0.504], ["Hf", 0.0511, 0.1115, 0.8166], ["O", 0.378, 0.5222, 0.0219], ["O", 0.6536, 0.622, 0.5721], ["Hf", 0.7143, 0.8651, 0.7168], ["O", 0.5478, 0.2066, 0.8409], ["Ta", 0.7515, 0.9653, 0.4195], ["O", 0.6259, 0.0052, 0.3295], ["O", 0.1879, 0.4892, 0.7458], ["O", 0.1793, 0.6851, 0.9599], ["O", 0.6369, 0.286, 0.4225], ["O", 0.7968, 0.902, 0.8638]]}, "structure_after_r2scan": {"lattice_angstrom": [[11.513, 0.076, 0.119], [0.076, 11.645, 0.145], [0.119, 0.145, 11.57]], "sites_fractional": [["Hf", 0.1414, 0.5217, 0.5719], ["Hf", 0.0001, 0.3577, 0.0556], ["O", 0.9546, 0.9349, 0.5606], ["O", 0.4044, 0.3817, 0.8308], ["O", 0.4378, 0.7688, 0.5066], ["O", 0.8043, 0.7119, 0.7176], ["O", 0.3522, 0.8444, 0.7578], ["Ta", 0.0744, 0.5483, 0.2512], ["O", 0.223, 0.0817, 0.1735], ["O", 0.5917, 0.9231, 0.972], ["Hf", 0.2943, 0.9158, 0.1673], ["O", 0.2269, 0.14, 0.8452], ["O", 0.7317, 0.2939, 0.6611], ["Ta", 0.8777, 0.1307, 0.0308], ["Hf", 0.2685, 0.9899, 0.7386], ["Hf", 0.2768, 0.1986, 0.5299], ["O", 0.6673, 0.8367, 0.1547], ["O", 0.1936, 0.8672, 0.5718], ["O", 0.9231, 0.1307, 0.7077], ["O", 0.4657, 0.6931, 0.9407], ["O", 0.4717, 0.4081, 0.5611], ["Hf", 0.2952, 0.3856, 0.1081], ["Ta", 0.3344, 0.8904, 0.4949], ["O", 0.7794, 0.163, 0.9036], ["Ta", 0.5028, 0.3711, 0.3676], ["O", 0.8945, 0.5214, 0.6977], ["O", 0.4054, 0.3679, 0.2306], ["Ta", 0.4644, 0.8651, 0.881], ["O", 0.7814, 0.0201, 0.0955], ["O", 0.0195, 0.0231, 0.2793], ["O", 0.9561, 0.2723, 0.5], ["O", 0.9371, 0.4876, 0.9266], ["O", 0.5774, 0.812, 0.7714], ["O", 0.579, 0.4032, 0.9874], ["Ta", 0.3234, 0.6767, 0.0489], ["O", 0.3372, 0.7408, 0.1907], ["Ta", 0.1107, 0.1538, 0.2532], ["Ta", 0.8279, 0.5951, 0.8434], ["O", 0.0828, 0.6741, 0.6234], ["O", 0.1256, 0.8733, 0.1075], ["O", 0.148, 0.3119, 0.1829], ["O", 0.0059, 0.6842, 0.2197], ["Ta", 0.0342, 0.7989, 0.5253], ["Ta", 0.3534, 0.4169, 0.6726], ["O", 0.3573, 0.0306, 0.574], ["O", 0.0868, 0.5251, 0.4101], ["O", 0.6039, 0.176, 0.1198], ["Ta", 0.8095, 0.5978, 0.574], ["O", 0.3055, 0.9225, 0.3449], ["O", 0.4474, 0.5582, 0.7186], ["O", 0.811, 0.4701, 0.4797], ["O", 0.3022, 0.5607, 0.5559], ["O", 0.9987, 0.2372, 0.9271], ["Hf", 0.5085, 0.5253, 0.8803], ["O", 0.9107, 0.8316, 0.0711], ["Hf", 0.9903, 0.1141, 0.5485], ["Ta", 0.3844, 0.206, 0.8593], ["O", 0.7562, 0.6847, 0.9694], ["O", 0.9821, 0.6979, 0.8724], ["O", 0.4373, 0.9943, 0.1444], ["Ta", 0.6543, 0.324, 0.1028], ["O", 0.8414, 0.8839, 0.3239], ["O", 0.1191, 0.9365, 0.8199], ["Hf", 0.4824, 0.6031, 0.5394], ["O", 0.6268, 0.3981, 0.237], ["O", 0.7054, 0.8747, 0.54], ["O", 0.218, 0.5503, 0.1684], ["O", 0.681, 0.5327, 0.8301], ["O", 0.817, 0.1094, 0.4686], ["Hf", 0.0488, 0.8381, 0.9532], ["Ta", 0.699, 0.1752, 0.7671], ["Ta", 0.7521, 0.8369, 0.0155], ["O", 0.3575, 0.2408, 0.6887], ["O", 0.3347, 0.8476, 0.9992], ["O", 0.394, 0.2515, 0.4227], ["O", 0.2185, 0.3569, 0.5736], ["O", 0.1425, 0.1046, 0.6462], ["O", 0.8982, 0.7065, 0.4914], ["O", 0.4109, 0.0302, 0.8449], ["O", 0.3515, 0.2538, 0.0076], ["O", 0.0871, 0.8097, 0.3756], ["O", 0.1463, 0.4343, 0.9887], ["Hf", 0.099, 0.5571, 0.8774], ["Hf", 0.9899, 0.8584, 0.2335], ["Hf", 0.6009, 0.0018, 0.1572], ["O", 0.1469, 0.1563, 0.4172], ["O", 0.4968, 0.5316, 0.3861], ["O", 0.9822, 0.022, 0.9631], ["O", 0.6806, 0.0408, 0.6953], ["O", 0.8157, 0.3054, 0.0663], ["O", 0.9746, 0.195, 0.1504], ["O", 0.9625, 0.457, 0.1902], ["Hf", 0.7853, 0.3022, 0.4991], ["Hf", 0.0516, 0.114, 0.8208], ["O", 0.3762, 0.5203, 0.0151], ["O", 0.6495, 0.6219, 0.5715], ["Hf", 0.7234, 0.8692, 0.7159], ["O", 0.553, 0.2033, 0.8318], ["Ta", 0.7496, 0.9708, 0.4201], ["O", 0.6233, 0.0088, 0.3301], ["O", 0.1892, 0.4897, 0.7474], ["O", 0.1796, 0.6871, 0.9632], ["O", 0.6347, 0.2872, 0.4219], ["O", 0.8031, 0.8996, 0.8647]]}, "run_times": ["r²SCAN and HSE06 on the channel's crystal in our DFT code (8 atoms): 26 s on 16 vCPUs (Intel Xeon).", "melt, quench and vibrations of the glass with PET-MAD, 6 runs (104 atoms): 1,534 to 1,599 s each on 4 vCPUs (AMD EPYC).", "r²SCAN relaxation of the glass in our DFT code, 6 runs (104 atoms): 231 to 659 s each on 16 vCPUs (AMD EPYC, Intel Xeon).", "levels of the glass in our DFT code, once with HSE06 and twice with dielectric-dependent PBE0, 6 runs (104 atoms): 315 to 992 s each on 16 vCPUs (AMD EPYC, Intel Xeon).", "melt and quench of the insulator on the channel with PET-MAD, 10 runs (208 atoms): 1,028 to 1,961 s each on 16 vCPUs (AMD EPYC, Intel Xeon).", "r²SCAN relaxation of the stack in our DFT code, 10 runs (208 atoms): 125 to 600 s each on 16 vCPUs (AMD EPYC, Intel Xeon)."]}